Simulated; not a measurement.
{"formula": "AuGaS2", "space_group": "Cc", "property": "point defect", "of": {"defect": "F on S's site", "site": ["S", "4a", 0.1691, 0.38, 0.1793]}, "method": {"name": "HSE06 supercell at one k-point, with the atoms held where r²SCAN left them after a search in PBEsol, and corrected for its size", "program": "VASP 6.6.1, with our DFT code for the band gap and the permittivities, and pydefect 0.10.1 for the correction"}, "notes": ["Only the nearest neighbours are listed, so longer bonds may be left out.", "The remaining notes are on the crystal's structure and ground state.", "The gap in r²SCAN is typically 20 to 30% too narrow, by our tests.", "With spin–orbit coupling a gap in r²SCAN is usually too narrow, so it needn't be nearer the real one than the gap without."], "caution": "Some of these results are doubtful; see the notes after them.", "structure": {"cell": {"a": 8.648, "b": 8.611, "c": 6.265, "beta": 131.18}, "sites": [["Au", "4a", 0, 0.0125, 0], ["Ga", "4a", 0.0865, 0.3797, 0.4597], ["S", "4a", 0.1691, 0.38, 0.1793], ["S", "4a", 0.2568, 0.1706, 0.7707]], "relaxed_in": "r²SCAN", "starting_structure": "a calculated one from the Alexandria database"}, "values": {"host_band_gap_eV": 2.15, "stable_charges": [1, -1, -3], "transition_levels": [{"charges": "+1/-1", "above_valence_band_eV": 1.16, "below_conduction_band_eV": 0.99}, {"charges": "-1/-3", "above_valence_band_eV": 2.11, "below_conduction_band_eV": 0.03}]}, "ground_state": {"method": "r²SCAN", "program": "our DFT code", "energy_above_hull_meV_per_atom": 34, "magnetic_order": "none"}, "notes_on_the_results": {"notes": ["Charges from +1 to −3 were calculated, in a supercell of 48 atoms whose images lie 10.6 Å apart. There, at one mean-value k-point, away from Γ, VASP relaxed 21 defect structures with PBEsol, and then, with r²SCAN, the best at each charge that the defect held. A relaxation stops, often at its first step in the second functional, once it is predicted to gain under 4 meV more in the first or 8 meV in the second, and that gain is counted. One that runs out of steps may have up to 50 meV left. The size correction (after Kumagai and Oba) uses a static permittivity of 8.5 to 10.8 by axis. Of two sites it is on the one that is lowest at a charge of +1, by 0.55 eV in PBEsol. Its other charges were started only there, and on another site its levels may differ.", "VASP then ran HSE06 on six of the defect's structures and on the perfect cell, with the atoms held. Those are the states that were stable in r²SCAN or might become so, and the hybrid hasn't tested any other charge. The valence-band top is the perfect cell's highest level, moved by r²SCAN's step from its k-point to the true top, and the gap of 2.1 eV is HSE06's by our DFT code. These values leave out spin–orbit coupling, which narrows the ground state's gap by 0.15 eV.", "As the Fermi level rises through the gap, the defect's charge goes from +1 to −1, then −3. (+1/−1) lies 1.16 eV above the valence-band top and 0.99 eV below the conduction-band bottom. It takes more than one electron at once (negative U), and there the charge 0 lies 0.53 eV higher. (−1/−3) lies 2.11 eV above the valence-band top and 0.03 eV below the conduction-band bottom. It takes more than one electron at once (negative U), and there the charge −2 lies 0.13 eV higher.", "Counting from the valence-band top, the study from r²SCAN's energies, in the same gap, has (+1/−1) at 0.96 eV; (−1/−3) at 1.98 eV.", "At a charge of +1, it has 2 Ga at 1.96 Å, where S had 2 Ga at 2.29 to 2.32 Å and 1 Au at 2.35 Å (of which 1 Au is now 3.69 Å away), and lies 0.7 Å off the site, and one Au atom has moved 1.5 Å away from the defect's site. At a charge of −1, it has 2 Ga at 2.02 Å, where S had 2 Ga at 2.29 to 2.32 Å and 1 Au at 2.35 Å (of which 1 Au is now 3.06 Å away), and lies 1.2 Å off the site. At a charge of −3, it has 2 Ga at 1.93 to 2.15 Å, where S had 2 Ga at 2.29 to 2.32 Å and 1 Au at 2.35 Å (of which 1 Au is now 3.21 Å away), and lies 1.6 Å off the site, and one Ga atom has moved 1.7 Å towards the defect's site.", "That near the conduction-band bottom, and at so high a charge, (−1/−3) may not lie in the gap at all, given the error of the correction for the cell's size.", "The remaining notes are on the crystal's structure and ground state.", "Learned potentials relaxed some other structures of this formula and put them higher, and DFT didn't calculate them, so one may still be lower."], "on_the_method": {"known_error": "Twenty donors' levels were 0.13 eV from measured ones on average, but the eight deeper than 0.1 eV were 0.3 off and the worst 1.2."}}, "run_times": {"this_property": ["Our DFT code, r²SCAN single point (8 atoms, 60 k-points): 22 s on 4 vCPUs (Intel Xeon).", "Our DFT code, HSE06 single point with band energies (8 atoms, 60 k-points, bands at 4 k-points): 75 s on 16 vCPUs (Intel Xeon).", "Our DFT code, r²SCAN single point with band energies (8 atoms, 5×5×5 k-mesh, bands at 4 k-points): 6 s on 4 vCPUs (AMD EPYC).", "Our DFT code, r²SCAN DFPT Γ-point phonons, permittivity and Born charges with their ground state (8 atoms, 100 k-points, further k-points of its own for the field's response): 90 s on 16 vCPUs (Intel Xeon).", "pydefect, finite-size charge corrections, 29 runs: 1 to 3 s each on 4 vCPUs (AMD EPYC), summing to 59 s.", "Its runs, timed or not, include those on the perfect crystal, and the semilocal search for the defect's structures."]}}